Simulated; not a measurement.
{"formula": "Cu3ZnF7", "space_group": "R3m", "property": "relaxed structure and formation energy", "method": {"name": "r²SCAN", "program": "dft", "known_error": "On oxides and halides in our tests, it missed measured formation enthalpies by 0.07 eV per atom and volumes by 1% on average. Its competing phases and elements may have used any of our builds. Put on one zero, their energies agreed within 0.13 meV per atom in nine of ten, but about one magnetic run in fifty ended in another state."}, "notes": ["A learned potential took the relaxation's first steps, and DFT finished it. No distortion of lower symmetry was looked for, except any that an order of spins or orbitals brings, so the crystal may be unstable against one.", "The hull is built from a list of measured and predicted phases of these elements, in the same method. Most of those were relaxed by a learned potential and then loosely by DFT, which in a few left the potential's cell as it was.", "In our tests the cohesive energies of 22 transition metals missed by 0.4 eV per atom on average, and a compound carries its elements' errors in proportion.", "A label such as F1 counts that element's sites, in the structure's order.", "The formation energy is relative to fcc Cu, hcp Zn and F₂ molecules.", "Our list of phases has no other structure of this formula, so none was compared.", "Without a U, r²SCAN can turn an insulating oxide or halide with moments into a metal.", "r²SCAN can give a metal moments that are too large, or that the real one lacks, and can choose the wrong order."], "caution": "Some of these results are doubtful; see the notes after them.", "structure": {"cell": {"a": 8.614, "c": 7.14}, "sites": [["Cu", "9b", 0.1251, 0.8749, 0], ["Zn", "3a", 0, 0, 0.5758], ["F", "3a", 0, 0, 0.8604], ["F", "9b", 0.2101, 0.7899, 0.2014], ["F", "9b", 0.2074, 0.7926, 0.7873]], "relaxed_in": "r²SCAN", "before_relaxation": {"source": "a calculated one from the Alexandria database", "space_group": "R3m", "cell": {"a": 8.733, "c": 7.26}, "sites": [["Cu", "9b", 0.1257, 0.8743, 0], ["Zn", "3a", 0, 0, 0.5744], ["F", "3a", 0, 0, 0.8592], ["F", "9b", 0.2097, 0.7903, 0.2039], ["F", "9b", 0.2097, 0.7903, 0.7922]]}}, "values": {"formation_energy_eV_per_atom": -1.797, "energy_above_hull_meV_per_atom": 159, "cohesive_energy_eV_per_atom": 3.55, "band_gap_eV": 0.0, "states_at_fermi_level_per_eV_per_atom": 0.38, "unenhanced_sommerfeld_coefficient_mJ_per_K2_per_mol_of_atoms": 0.9, "density_g_per_cm3": 4.22, "volume_Å3_per_atom": 13.9, "magnetic_order": "ferromagnetic", "kind_of_order_is_decided_in_this_method": true, "net_moment_μB_per_formula_unit": 2.0, "dimensions_of_bonding": 3, "is_polar": true, "nearest_neighbours_Å": {"Zn–F": 1.86, "Cu–F": 1.92}, "neighbours": {"Cu": "5 F at 1.92 to 2.12 Å [CuF₅ trigonal bipyramid]", "Zn": "4 F (3 at 1.86 and 1 at 2.03 Å) [ZnF₄, with angles of 99 and 118°]", "F1": "1 Zn at 2.03 Å and 3 Cu at 2.12 Å", "F2": "1 Zn at 1.86 Å and 1 Cu at 1.92 Å (Zn–F–Cu 140°)", "F3": "3 Cu (1 at 1.95 and 2 at 2.06 Å)"}, "shortest_distances_of_other_pairs_Å": {"Cu–Cu": 3.23, "Cu–Zn": 3.56}, "lowest_mixture_of_other_formulas": [{"formula": "CuF2", "space_group": "P2_1/c", "share_of_atoms": 0.682, "formation_energy_eV_per_atom": -1.833, "structure_is_from": "the Materials Project"}, {"formula": "ZnF2", "space_group": "P4_2/mnm", "share_of_atoms": 0.273, "formation_energy_eV_per_atom": -2.591, "structure_is_from": "the Materials Project"}, {"formula": "Cu", "share_of_atoms": 0.045}], "energy_above_that_mixture_meV_per_atom": 159}, "notes_on_the_results": {"notes": ["The states at the Fermi level are averaged over about 0.1 eV. Its bands overlap so little that this average may be what gives it most of them, so they and the Sommerfeld coefficient are only rough.", "Through its 5 F, Cu shares edges with 2 Cu, and corners with 4 Cu (Cu–F–Cu 128°) and 2 Zn. Through its 4 F, Zn shares corners with 6 Cu.", "Any gap is under 0.05 eV, as the valence and conduction bands touch or nearly do."]}, "run_times": {"relaxation_and_ground_state": ["The learned potential PET-MAD, first guess at the structure, which DFT may not use (11 atoms): 10 s on 4 vCPUs (Intel Xeon).", "r²SCAN single point, 5 runs (11 atoms): from 10 s (176 k-points, light settings) to 19 s (224 k-points, spin-polarised, light settings) on 4 vCPUs (AMD EPYC), summing to 75 s.", "r²SCAN single point, 11 runs (spin-polarised): from 9 s (22 atoms, 108 k-points, light settings) to 76 s (22 atoms, 400 k-points) on 16 vCPUs (AMD EPYC), summing to 4.5 min.", "r²SCAN relaxation (11 atoms, 7×7×7 k-mesh, spin-polarised, 7 steps): 19 s on 16 vCPUs (AMD EPYC).", "r²SCAN single point with band energies, 2 runs (11 atoms, 800 k-points, spin-polarised): 15 s (bands at 6 k-points) and 25 s (bands at 170 k-points) on 16 vCPUs (AMD EPYC).", "Together these used 94 vCPU-minutes."]}}